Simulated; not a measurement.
{"formula": "PbCo2(HPO3)3", "space_group": "Cm", "property": "phonon spectrum", "method": {"name": "harmonic phonons by finite displacements in r²SCAN+U", "program": "The DFT code for the forces and phonopy 4.13 for the dynamical matrices, with our own scripts for the force constants, their interpolation and the sums", "known_error": "In our tests of r²SCAN on magnetic insulators, mostly with a U, the highest optical frequency at Γ, without any longitudinal shift, was typically 1% from the measured one and at worst 35% (17 crystals), and the entropy, which lacks the spins' part, up to 22% too low (4). Those tests had phonopy's usual interpolation, and not this one, which hasn't been tested against measurement. It's least sure for the softest sound waves, which it can make too stiff or too soft, and so for the displacements, above all in layers, chains or molecules."}, "notes": ["The force constants are from frozen waves at 6 distinct wavevectors, on a superlattice that is at least 10 Å across. One further wave was calculated apart, and the interpolation doesn't use it.", "The LO–TO splitting is from Born charges and ε∞ found by perturbation theory with PBEsol+U, on the crystal as relaxed in PBEsol+U, with a U of 3.32 eV on Co, so the longitudinal modes and the highest frequency are less sure than the rest.", "The optical frequencies at Γ are without the shift of the longitudinal modes.", "The sums over the modes are given whether or not the crystal survives to each temperature, and leave out anharmonicity, thermal expansion and the spins' part.", "An instability between the calculated wavevectors could be missed, as could a weak one to a uniform strain.", "The Debye temperature is that of a Debye spectrum with the same mean frequency, and can lie far from the usual one, which rests on the sound waves.", "Wavevectors q are in the reciprocal axes of the conventional cell.", "The vibrations are calculated without spin–orbit coupling, which can shift them with such heavy atoms.", "The remaining notes are on the crystal's structure and ground state.", "In our tests on oxides, the gap in r²SCAN with a U missed measured ones by 0.5 eV on average, and was about as often too wide as too narrow.", "r²SCAN+U can choose the wrong magnetic order, or give one to a crystal that really has none.", "With a U, an order of the d orbitals can distort a crystal far more than it really does."], "caution": "Some of these results are doubtful; see the notes after them.", "structure": {"cell": {"a": 9.234, "b": 5.329, "c": 9.027, "beta": 110.12}, "sites": [["Pb", "2a", 0, 0, 0], ["Co", "2a", 0.1275, 0, 0.3847], ["Co", "2a", 0.2406, 0, 0.7239], ["H", "2a", 0.4787, 0, 0.436], ["H", "2a", 0.5508, 0, 0.6505], ["H", "2a", 0.7778, 0, 0.3373], ["P", "2a", 0.4241, 0, 0.2713], ["P", "2a", 0.6064, 0, 0.8148], ["P", "2a", 0.8325, 0, 0.5021], ["O", "2a", 0.0087, 0, 0.5531], ["O", "2a", 0.2484, 0, 0.2227], ["O", "2a", 0.4686, 0, 0.8719], ["O", "4b", 0.205, 0.2645, 0.8712], ["O", "4b", 0.2681, 0.2604, 0.5511], ["O", "4b", 0.4892, 0.2399, 0.2245]], "relaxed_in": "r²SCAN+U (U = 2.3 eV on Co)", "starting_structure": "a measured one from the Crystallography Open Database"}, "values": {"has_imaginary_modes": false, "highest_frequency_cm-1": 2553, "optical_frequencies_at_gamma_cm-1": [41, 45, 48, 79, 79, 97, 117, 152, 152, 160, 184, 190, 190, 207, 213, 227, 227, 228, 259, 263, 266, 266, 277, 287, 441, 446, 452, 453, 471, 472, 589, 604, 645, 990, 999, 999, 1003, 1011, 1013, 1020, 1028, 1037, 1054, 1055, 1059, 1064, 1067, 1070, 2512, 2518, 2551], "highest_longitudinal_frequency_at_gamma_cm-1": 2552, "frequencies_at_zone_boundary_cm-1": {"q = (0, 0, 1/2)": [29, 31, 40, 42, 44, 69, 69, 72, 98, 100, 152, 155, 165, 176, 181, 204, 217, 217, 227, 230, 242, 257, 262, 268, 273, 280, 290, 441, 445, 452, 454, 471, 472, 605, 638, 652, 999, 1000, 1001, 1005, 1011, 1014, 1021, 1030, 1037, 1054, 1056, 1059, 1064, 1068, 1070, 2513, 2518, 2553], "q = (1, 0, 1/2)": [29, 57, 70, 73, 94, 111, 125, 136, 148, 158, 167, 182, 191, 192, 193, 206, 213, 222, 223, 224, 230, 251, 260, 287, 308, 322, 329, 429, 442, 455, 460, 464, 495, 585, 592, 614, 976, 981, 995, 1000, 1002, 1014, 1019, 1053, 1054, 1056, 1060, 1062, 1090, 1103, 1171, 2510, 2516, 2550], "q = (1, 0, 0)": [29, 60, 68, 73, 94, 109, 126, 135, 146, 160, 168, 181, 185, 192, 199, 205, 212, 219, 225, 227, 230, 251, 267, 282, 299, 319, 340, 430, 440, 457, 458, 464, 496, 585, 594, 612, 975, 981, 995, 1000, 1002, 1015, 1019, 1053, 1053, 1055, 1060, 1061, 1080, 1133, 1150, 2510, 2516, 2550], "q = (1/2, 1/2, 0)": [33, 57, 69, 73, 90, 112, 125, 127, 151, 158, 170, 176, 188, 192, 197, 209, 215, 219, 227, 229, 232, 252, 260, 282, 314, 325, 335, 431, 440, 454, 460, 464, 493, 583, 592, 613, 974, 976, 993, 1005, 1012, 1023, 1028, 1049, 1056, 1061, 1064, 1066, 1083, 1097, 1161, 2510, 2516, 2550], "q = (1/2, 1/2, 1/2)": [33, 62, 66, 73, 90, 108, 125, 128, 149, 157, 173, 177, 187, 194, 198, 210, 215, 221, 225, 230, 231, 253, 266, 278, 305, 323, 345, 432, 438, 455, 458, 465, 493, 584, 593, 612, 973, 977, 993, 1005, 1012, 1023, 1028, 1048, 1055, 1062, 1064, 1065, 1077, 1123, 1141, 2510, 2516, 2550]}, "dispersion_cm-1": {"(ζ, 0, 0)": {"ζ = 0": [0, 0, 0, 41, 45, 69, 79, 80, 97, 119, 152, 152, 162, 184, 190, 190, 207, 225, 227, 227, 232, 261, 266, 266, 277, 287, 313, 441, 446, 452, 455, 471, 476, 595, 604, 645, 990, 999, 1000, 1003, 1011, 1013, 1020, 1029, 1052, 1054, 1055, 1059, 1067, 1067, 1156, 2512, 2517, 2551], "ζ = 1/2*": [28, 41, 60, 63, 81, 101, 111, 127, 128, 138, 159, 163, 178, 181, 192, 200, 212, 214, 216, 224, 229, 264, 265, 279, 285, 306, 324, 437, 446, 452, 456, 468, 484, 589, 600, 629, 977, 989, 1001, 1002, 1004, 1014, 1019, 1047, 1054, 1055, 1059, 1060, 1074, 1093, 1157, 2511, 2517, 2551], "ζ = 1": [29, 60, 68, 73, 94, 109, 126, 135, 146, 160, 168, 181, 185, 192, 199, 205, 212, 219, 225, 227, 230, 251, 267, 282, 299, 319, 340, 430, 440, 457, 458, 464, 496, 585, 594, 612, 975, 981, 995, 1000, 1002, 1015, 1019, 1053, 1053, 1055, 1060, 1061, 1080, 1133, 1150, 2510, 2516, 2550]}, "(0, ζ, 0)": {"ζ = 0": [0, 0, 0, 44, 48, 69, 79, 79, 97, 117, 152, 154, 160, 184, 190, 190, 212, 213, 227, 228, 233, 259, 263, 266, 277, 287, 326, 441, 446, 453, 454, 472, 475, 589, 604, 645, 990, 999, 999, 1003, 1011, 1013, 1028, 1037, 1039, 1055, 1058, 1064, 1067, 1070, 1155, 2512, 2517, 2551], "ζ = 1/2*": [46, 54, 63, 105, 110, 126, 132, 136, 152, 154, 161, 176, 177, 187, 188, 202, 209, 215, 227, 236, 246, 254, 264, 278, 309, 322, 325, 441, 446, 448, 453, 474, 485, 583, 590, 615, 971, 977, 992, 1005, 1012, 1036, 1038, 1044, 1052, 1062, 1064, 1067, 1075, 1099, 1155, 2510, 2516, 2550], "ζ = 1": [29, 60, 68, 73, 94, 109, 126, 135, 146, 160, 168, 181, 185, 192, 199, 205, 212, 219, 225, 227, 230, 251, 267, 282, 299, 319, 340, 430, 440, 457, 458, 464, 496, 585, 594, 612, 975, 981, 995, 1000, 1002, 1015, 1019, 1053, 1053, 1055, 1060, 1061, 1080, 1133, 1150, 2510, 2516, 2550]}, "(0, 0, ζ)": {"ζ = 0": [0, 0, 0, 41, 45, 48, 79, 79, 97, 130, 152, 152, 160, 184, 190, 194, 207, 213, 227, 227, 247, 260, 265, 266, 273, 277, 287, 441, 446, 452, 453, 471, 472, 604, 634, 650, 999, 999, 1003, 1004, 1011, 1014, 1020, 1028, 1037, 1054, 1055, 1059, 1064, 1067, 1070, 2512, 2518, 2552], "ζ = 1/4*": [18, 19, 41, 41, 44, 47, 75, 76, 99, 117, 152, 154, 162, 180, 185, 199, 212, 215, 227, 228, 245, 258, 264, 267, 273, 279, 289, 441, 445, 452, 453, 471, 472, 604, 636, 651, 999, 999, 1002, 1004, 1011, 1014, 1021, 1029, 1037, 1053, 1056, 1059, 1064, 1067, 1070, 2513, 2518, 2552], "ζ = 1/2": [29, 31, 40, 42, 44, 69, 69, 72, 98, 100, 152, 155, 165, 176, 181, 204, 217, 217, 227, 230, 242, 257, 262, 268, 273, 280, 290, 441, 445, 452, 454, 471, 472, 605, 638, 652, 999, 1000, 1001, 1005, 1011, 1014, 1021, 1030, 1037, 1054, 1056, 1059, 1064, 1068, 1070, 2513, 2518, 2553]}}, "density_of_states": {"bin_width_cm-1": 200, "percent_of_modes": [28, 22, 14, 2, 5, 23, 0, 0, 0, 0, 0, 0, 6]}, "mean_frequency_cm-1": 605, "mean_frequency_by_element_cm-1": {"Pb": 65, "Co": 200, "H": 1473, "P": 582, "O": 473}, "debye_temperature_of_the_mean_frequency_K": 1160, "widest_gap_cm-1": 1339, "branch_groups": [{"branches": 27, "range_cm-1": [0, 345], "kinetic_energy_percent": {"O": 52, "Co": 22, "P": 14, "Pb": 11}}, {"branches": 6, "range_cm-1": [429, 496], "kinetic_energy_percent": {"O": 79, "P": 17}}, {"branches": 3, "range_cm-1": [583, 652], "kinetic_energy_percent": {"O": 61, "P": 36}}, {"branches": 15, "range_cm-1": [970, 1171], "kinetic_energy_percent": {"O": 43, "H": 37, "P": 20}}, {"branches": 2, "range_cm-1": [2510, 2518], "kinetic_energy_percent": {"H": 97}}, {"branches": 1, "range_cm-1": [2550, 2553], "kinetic_energy_percent": {"H": 97}}], "zero_point_energy_meV_per_atom": 112.4, "vibrational_free_energy_meV_per_atom": {"50 K": 112, "100 K": 110, "200 K": 101, "298 K": 85, "600 K": 8, "1000 K": -142}, "vibrational_entropy_J_per_K_mol_atoms": {"50 K": 1.8, "100 K": 5.5, "200 K": 12.4, "298 K": 17.9, "600 K": 30.4, "1000 K": 41.4}, "isochoric_heat_capacity_J_per_K_mol_atoms": {"50 K": 3.2, "100 K": 7.5, "200 K": 12.4, "298 K": 15.3, "600 K": 20.3, "1000 K": 22.6}, "isochoric_specific_heat_at_298_K_J_per_g_K": 0.489, "mean_on_site_force_constant_N_per_m": {"Pb": 78, "Co": 168, "H": 162, "P": 956, "O": 322}, "rms_displacement_along_one_axis_at_298_K_Å": {"Pb": 0.122, "Co": 0.087, "H": 0.156, "P": 0.081, "O": 0.115}, "rms_displacement_along_one_axis_at_0_K_Å": {"Pb": 0.04, "Co": 0.043, "H": 0.128, "P": 0.044, "O": 0.064}, "rms_displacement_by_axis_at_298_K_Å": {"Pb": {"a": 0.129, "b": 0.136, "c": 0.103}, "Co": {"a": 0.087, "b": 0.082, "c": 0.091}, "H": {"a": 0.171, "b": 0.172, "c": 0.126}, "P": {"a": 0.077, "b": 0.076, "c": 0.088}, "O": {"a": 0.115, "b": 0.116, "c": 0.116}}}, "ground_state": {"method": "r²SCAN+U", "program": "dft", "energy_above_hull_meV_per_atom": 14, "magnetic_order": "antiferromagnetic"}, "notes_on_the_results": {"notes": ["For the interpolation, each force constant, apart from the dipoles' part, which is summed by Ewald's method, is shared among its pair's periodic images, with weights that fall as the seventh power of their distance, and the shares are then adjusted to meet Born and Huang's conditions of rotational invariance and zero stress. That leaves the modes at the superlattice's own wavevectors as they were calculated.", "Calculated apart, the lowest mode is 27 cm⁻¹ at q = (1/3, 0, 1/6), where the interpolation gives 27.", "The zone's boundary is listed only where a wave doubles the cell. The softest mode there has 83% of its kinetic energy on Pb, and moves the atoms mostly along b. Pb moves furthest.", "The forces are those of its calculated antiferromagnetic order at 0 K.", "Its d or f orbitals are ordered, and how its modes split depends on which of their states the search found.", "The dispersion's lines are in the reciprocal axes of the conventional cell, and run from Γ up to the wave that doubles the primitive cell. A point with * is interpolated, which is least sure for the lowest branches, and can make a real mode imaginary, or an imaginary one real. At ζ = 0 the longitudinal modes have their shift for that direction.", "The remaining notes are on the crystal's structure and ground state.", "The crystal's structure is within 0.1 Å of space group R3m.", "The crystal's relaxation began in space group R3m with 18 atoms in the primitive cell, and didn't keep that symmetry.", "The lowest calculated mixture of competing phases rests on the fitted energy of Co, with which that metal's compounds are usually off by 0.1 eV for each of its atoms, and seldom by over 0.3. Alloys and other metal-rich compounds of Co are left out in r²SCAN+U, and one of them might lower the mixture."]}, "run_times": {"this_property": ["r²SCAN+U single point, 308 runs (spin-polarised): from 22 s (36 atoms, 36 k-points) to 5.5 min (108 atoms, 10 k-points) on 16 vCPUs, summing to 5.4 h.", "PBEsol+U single point, 2 runs (36 atoms, 24 k-points, spin-polarised): 40 to 42 s each on 4 vCPUs (AMD EPYC).", "PBEsol+U search for the lowest filling of the orbitals (36 atoms, 9 k-points, spin-polarised, light settings): 95 s on 4 vCPUs (AMD EPYC).", "PBEsol+U relaxation, 2 runs (36 atoms, spin-polarised): 61 s (108 k-points, 2 steps) and 73 s (24 k-points, 9 steps) on 16 vCPUs (AMD EPYC).", "PBEsol+U single point with band energies, 2 runs (36 atoms, 108 k-points, spin-polarised): 56 s (bands at 24 k-points) and 64 s (bands at 44 k-points) on 16 vCPUs (AMD EPYC).", "PBEsol+U DFPT permittivity and Born charges with their ground state (36 atoms, 36 k-points, 48-point k-mesh for the field's response in a reduced basis, spin-polarised): 9.2 min on 16 vCPUs (AMD EPYC).", "phonopy, phonon spectrum and thermal properties from given force constants (18 atoms): 10 s on 4 vCPUs (AMD EPYC).", "phonopy, phonon spectrum and thermal properties from given force constants (18 atoms): 77 s on 1 vCPU (Intel Xeon).", "phonopy, phonon density of states from given force constants (18 atoms): 31 s on 1 vCPU (Intel Xeon).", "phonopy, phonon dispersion from given force constants (18 atoms): 1 s on 1 vCPU (Intel Xeon).", "Together these used 90 vCPU-hours."]}}